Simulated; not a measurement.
{"formula": "LiH", "space_group": "Fm-3m", "property": "sound speeds, the Debye temperature, and rough estimates of the thermal conductivity", "method": {"name": "Christoffel's equation for sound, starting from the crystal as relaxed in SCAN", "program": "VASP 6.6.1", "run_in": "SCAN", "by_quantity": ["Debye temperature, longitudinal speed of sound, transverse speed of sound: SCAN, from the elastic constants"], "in_general": "The elastic constants, from strained cells in the ground state's own method, give the speeds and the Debye temperature. Cahill's model gives the conductivity of a glass, and Slack's formula a rough one for the crystal, with no scattering calculated and the anharmonicity guessed from Poisson's ratio. In our test on 51 measured crystals, with r²SCAN's elastic constants, Slack's was typically off by a factor of 2.6, either way. The ground state's own program gives the stresses. Our own scripts fit the elastic constants to them, and apply the published formulas.", "as_run": ["VASP left the PAW compensation charge out of the functional (LNOAUGXC), except in each run's rough start in PBEsol."]}, "values": {"longitudinal_sound_speed_of_a_polycrystal_in_km/s": 10.77, "shear_sound_speed_of_a_polycrystal_in_km/s": 7.36, "Debye_mean_of_the_sound_speeds_in_km/s": 7.99, "highest_sound_speed_in_any_direction_in_km/s": 11.3, "lowest_sound_speed_in_any_direction_in_km/s": 6.57, "acoustic_impedance_of_a_polycrystal_in_MRayl": 8.9, "Debye_temperature_from_the_elastic_constants_in_K": 1189, "least_lattice_thermal_conductivity_at_300_K_by_Cahill's_model_in_W/(m_K)": 1.89, "lattice_thermal_conductivity_at_300_K_by_Slack's_formula_in_W/(m_K)": 124.3}, "structure": {"cell": {"a": 4.009}, "sites": [["Li", "4a", 0, 0, 0], ["H", "4b", 0.5, 0.5, 0.5]], "relaxed_in": "SCAN", "starting_structure": "a measured one, of the deuterated compound, from the Crystallography Open Database"}, "notes_on_the_results": {"notes": ["Sound, from the elastic constants by VASP's SCAN: in a polycrystal 10.77 km/s lengthwise and 7.36 in shear, from a bulk modulus of 36.1 GPa, a shear modulus of 44.7 GPa and a density of 0.82 g/cm³. Its acoustic impedance is 8.9 MRayl.", "The three waves' speeds in km/s are 10.07, 7.93 and 7.93 along a. Over all directions they range from 6.57 to 11.30.", "Debye temperature: 1189 K, from a mean speed of 7.99 km/s, which is over the single crystal's directions and weights the slowest waves most.", "Cahill's model gives 1.89 W/(m K) at 300 K for the conductivity that its lattice would have as a glass, which is roughly the least that it could have.", "Slack's formula gives 120 W/(m K) at 300 K, for 2 atoms in the primitive cell and a Grüneisen parameter of 0.88, which is only guessed from Poisson's ratio, 0.06. No scattering of phonons was calculated.", "VASP left the PAW compensation charge out of the functional (LNOAUGXC), except in each run's rough start in PBEsol. The crystal was first relaxed again with that setting, which made its volume 0.7% smaller. This calculation doesn't test the error that LNOAUGXC itself brings.", "Each strained cell's stress is from a further run on its relaxed atoms, which was restarted until that stress changed by under 0.004 GPa."]}, "run_times": {"this_calculation": ["VASP, SCAN single point for the elastic constants, 4 runs (2 atoms): from 18 s (7×7×7 k-mesh, light settings) to 2.0 min (10×10×10 k-mesh, restarted until its stress was steady) on 4 vCPUs, summing to 4.8 min.", "The learned potential PET-OMat, finite-difference Hessian to precondition DFT's relaxation for the elastic constants, 3 runs (2 atoms): 1 to 13 s each on 4 vCPUs, summing to 15 s.", "VASP, SCAN relaxation for the elastic constants (2 atoms, 7×7×7 k-mesh, 3 steps): 79 s on 4 vCPUs (AMD EPYC).", "VASP, SCAN relaxation in a fixed cell for the elastic constants, 2 runs (2 atoms, 10×10×10 k-mesh, 1 step): 54 to 61 s each on 4 vCPUs (AMD EPYC).", "Together these used 33 vCPU-minutes."]}}